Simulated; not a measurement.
{"formula": "Ni2ZnGe", "space_group": "Fm-3m", "property": "vacancy", "of": {"defect": "Ge vacancy", "ends_as": "Ni on Ge's site beside a vacancy of Ni", "charge": 0}, "method": {"name": "r²SCAN supercell, relaxed in a fixed cell", "program": "dft", "known_error": "In 25 pure metals the vacancy's energy was 0.3 eV from the measured one on average and up to 1.1 eV off; no alloy or metallic compound was checked, and of magnetic compounds only two oxides, whose O vacancies were 0.3 and 0.9 eV too high."}, "notes": ["It is in a supercell of 64 atoms that repeats every 9.9 Å.", "In the compound the chemical potential of Ge is at most its element's, and wherever it is lower, the vacancy costs less by as much."], "caution": "Some of these results are doubtful; see the notes after them.", "values": {"formation_energy_with_its_atom_put_in_its_element_eV": 0.23, "the_same_with_no_atom_moved_eV": 1.7, "element_as": "Ge (space group Fd-3m)", "change_of_net_moment_muB": 0.0}, "structure": {"cell": {"a": 5.736}, "sites": [["Ni", "8c", 0.25, 0.25, 0.25], ["Zn", "4a", 0, 0, 0], ["Ge", "4b", 0.5, 0.5, 0.5]], "relaxed_in": "r²SCAN", "starting_structure": "a calculated one from the Materials Project"}, "ground_state": {"method": "r²SCAN", "program": "dft", "energy_above_hull_meV_per_atom": 49, "magnetic_order": "none"}, "notes_on_the_results": {"notes": ["The energy with no atom moved is rough, since it adds the gain by relaxing as found on the relaxation's coarser k-points.", "Relaxing moves the nearest atoms: 8 Ni by between 2.42 Å inwards and 0.34 Å outwards; 6 Zn by 0.18 to 0.33 Å inwards. One Ni atom moves into the empty site and leaves its own, so the defect is an antisite beside a vacancy of Ni. The distances that shorten by 0.4 Å or more, to under 3.6 Å, are 3 Ni–Ni from 4.06 to 2.50 Å, 3 Ni–Zn from 4.76 to 2.65 Å, 1 Ni–Ni from 4.97 to 2.76 Å, 3 Zn–Zn from 4.06 to 3.29 Å and 3 Zn–Zn from 4.06 to 3.53 Å.", "The final run's finer k-points lowered the vacancy's energy by 0.15 eV, which is included. A learned potential (PET-OMat) gave DFT its first guess. It also pushed the atoms around this vacancy to look for other minima, and the lowest that it reached in that way led DFT to the form that counts. Such a search can miss a still lower one. Also relaxed: the same site from the undistorted crystal, 1.29 eV higher (its largest move is Zn's 0.12 Å). That comparison is only on the relaxation's coarser k-points."]}, "run_times": {"this_property": ["The learned potential PET-OMat, relaxations of a supercell with a vacancy (63 atoms, 1 defect position): 29 s on 16 vCPUs (Intel Xeon).", "r²SCAN relaxation in a fixed cell, 3 runs (3×3×3 k-mesh): from 22 s (63 atoms, 5 steps) to 63 s (64 atoms, 4 steps) on 16 vCPUs, summing to 2.3 min.", "r²SCAN single point, 5 runs (63 atoms): from 27 s (3×3×3 k-mesh, spin-polarised) to 3.4 min (6×6×6 k-mesh) on 16 vCPUs, summing to 7.2 min.", "r²SCAN single point, 3 runs: from 4 s (4 atoms, 432 k-points) to 39 s (63 atoms, 3×3×3 k-mesh) on 4 vCPUs (Intel Xeon), summing to 50 s.", "Together these used 2.7 vCPU-hours.", "Its runs, timed or not, include those on the perfect crystal, but not any shared ones behind its element's energy."]}}